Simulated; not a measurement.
{"formula": "Ba6PdAg3", "space_group": "P2_1/c", "property": "orbital make-up of the electronic states", "method": {"name": "r²SCAN, with Löwdin's projections of the states", "program": "our DFT code", "known_error": "In our tests on 61 crystals, our DFT code and VASP agreed within 0.05 eV on a centre and 1 point on a share nine times in ten, but another choice of orbitals often changes a share by 10 to 60% of itself, and typically moves a centre by 0.1 eV, or by 0.3 for an early metal's d and 0.7 for a metal's p."}, "notes": ["Our DFT code projects the states on free atoms' orbitals, made orthogonal by Löwdin's method, and our own script averages over energy, so counts and shares are approximate.", "A shell's centre is the mean energy of the middle 80% of its filled states, over all its element's atoms, and its marks are the means around their 10% and 90% points. Its count includes its share of the bonds, so a formally empty shell has one too.", "Energies are from the Fermi level, and states are counted down to −12 eV, or −17 for Ba 5p. A shell may have gaps between its marks, so its centre is a mean and needn't be a level. Weight in a distant band can pull a mark far out, and the centre too.", "Densities of states are of both spins, and are converged to about 5%, except beside narrow peaks and in dips. Those at the Fermi level are averaged over about 0.1 eV, so beside a steep edge they take in its tail.", "The rest of the states lies in shells that aren't named, such as most elements' outer s, or in no orbital, as between the atoms. Most metals' empty p shells aren't projected on, so their neighbours' counts and shares take in part of that weight.", "The empty d shell of Ba is projected on for the shares, and not for the counts.", "The d shell of Ba is wide enough to take in part of the neighbours' states, so its weight at the Fermi level can be too high.", "These states are calculated without spin–orbit coupling, which would split Ba 5p."], "caution": "The crystal's structure or ground state is in some doubt; see the notes after the results.", "values": {"filled_shells": {"Ba 5p": {"electrons_per_atom": 6.0, "centre_eV": -14.47, "lower_mark_eV": -14.7, "upper_mark_eV": -14.3}, "Pd 4d": {"electrons_per_atom": 9.7, "centre_eV": -3.05, "lower_mark_eV": -3.1, "upper_mark_eV": -2.9}, "Ag 4d": {"electrons_per_atom": 9.9, "centre_eV": -4.91, "lower_mark_eV": -5.2, "upper_mark_eV": -4.7}}, "states_at_the_fermi_level_per_eV_per_atom": 0.63, "mean_states_per_eV_per_atom_in_ranges_from_the_fermi_level": {"−1.5 to 0 eV": 0.47, "−0.3 to 0 eV": 0.69, "0 to 0.3 eV": 0.63, "0 to 1.5 eV": 1.29}, "shares_at_the_fermi_level_percent": {"Ba 5d": 67, "Pd 4d": 1, "Ag 4d": 1, "the rest": 32}, "states_at_the_fermi_level_per_eV_per_atom_of_its_element": {"Ba 5d": 0.71, "Pd 4d": 0.051, "Ag 4d": 0.015}}, "structure": {"cell": {"a": 8.091, "b": 8.867, "c": 14.246, "beta": 122.81}, "sites": [["Ba", "4e", 0.093, 0.0461, 0.2434], ["Ba", "4e", 0.2392, 0.6878, 0.0742], ["Ba", "4e", 0.3845, 0.1726, 0.0674], ["Pd", "2a", 0, 0, 0], ["Ag", "2d", 0.5, 0, 0.5], ["Ag", "4e", 0.3085, 0.1119, 0.7583]], "relaxed_in": "r²SCAN", "starting_structure": "a calculated one from the Alexandria database"}, "ground_state": {"method": "r²SCAN", "program": "our DFT code", "energy_above_hull_meV_per_atom": 46, "magnetic_order": "ferromagnetic", "kind_of_order_is_decided_in_this_method": false}, "notes_on_the_results": {"notes": ["Within 1.5 eV of the Fermi level the density of states, per eV and atom and averaged over about 0.1 eV, is highest (1.83) at +1.05 eV. Unaveraged, it is under 0.002, as in a gap or a very light band, from about −1.53 to −1.23 eV.", "The remaining notes are on the crystal's structure and ground state.", "The magnetic order is undecided, since a rougher run with opposed spins, which are slight within the atomic spheres, ended near or below parallel spins and wasn't followed up. DFT often gives a metal weak moments that the real one lacks, so this one's may not be real."]}, "run_times": {"this_property": ["Our DFT code, r²SCAN single point with density of states, 2 runs (20 atoms, 60 k-points, 384-point k-mesh for the density of states, spin-polarised): 5.2 to 12 min each on 16 vCPUs.", "Of these, the runs added for the analysis of the shells (methods run: r²SCAN) used 83 vCPU-minutes.", "Of these, the runs added for the analysis of the Fermi level (methods run: r²SCAN) used 3.1 vCPU-hours.", "A calculation may also rest on runs that weren't added for it."]}}